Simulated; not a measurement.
{"formula": "GeSiO4", "space_group": "P3_121", "property": "core-level shift in X-ray photoemission", "of": {"line": "O 1s", "reference": "IrO₂, in space group 136"}, "method": {"name": "r²SCAN without spin–orbit coupling, with a core electron taken out of one atom in a supercell of 54 atoms, and the valence electrons relaxed (ΔSCF). Our own script subtracts the reference crystal's result", "program": "VASP 6.6.1, with our DFT code and pydefect 0.10.1 for a charged supercell's images", "known_error": "In our tests on 16 lines of oxides with a gap, 11 shifts were 0.4 to 1.5 eV above the measured ones, by 1.1 on average, and the others, which were Ti's and those of the narrow-gap Bi₂O₂Se, were up to 0.8 below them."}, "notes": ["The hole leaves the supercell charged. The screening part includes a correction of +0.85 eV for its periodic images, with the electrons' permittivity of 2.6 to 2.7 that our DFT code gives in r²SCAN.", "Counted from the valence band's top, as the known error's measurements of such crystals are too, a shift tells as much of that top as of the atom's charge. Counted from the Fermi level, as most spectra are, the line would lie higher by up to that top's real distance from the conduction band. The top is r²SCAN's, whose error differs between kinds of state, so a small shift between two crystals with unlike tops may be the functional's.", "The sites of O are numbered as the structure lists them, and a value without a site is the mean over its atoms.", "A positive shift is a higher binding energy than the reference's. The initial-state part is from the level's depth in the ground state, and the screening part is positive where the hole is screened less well than in the reference. Satellites, vibrations and surfaces are left out.", "The level's depth is from the crystal's own cell, and the screening part from two runs of the supercell with the same settings, with the hole and without. There the hole's atom is a species of its own, and the others may have softer PAW files.", "The reference was calculated at its measured structure.", "The remaining notes are on the crystal's structure and ground state.", "The gap in r²SCAN is typically 20 to 30% too narrow, by our tests."], "values": {"binding_energy_from_the_valence_band_top_eV": 529.08, "binding_energy_shift_eV": -0.92, "initial_state_part_eV": -3.82, "screening_part_eV": 2.9, "binding_energy_from_the_valence_band_top_by_site_eV": {"O1": 529.09, "O2": 529.08}, "binding_energy_shift_by_site_eV": {"O1": -0.91, "O2": -0.92}, "initial_state_part_by_site_eV": {"O1": -3.83, "O2": -3.81}, "screening_part_by_site_eV": {"O1": 2.92, "O2": 2.89}, "counted_from": "the valence band's top", "reference_counted_from": "the Fermi level"}, "structure": {"cell": {"a": 4.95, "c": 11.063}, "sites": [["Ge", "3a", 0.4577, 0, "1/3"], ["Si", "3b", 0.4588, 0, "5/6"], ["O", "6c", 0.1063, 0.7015, 0.2791], ["O", "6c", 0.1254, 0.7195, 0.7867]], "relaxed_in": "r²SCAN", "starting_structure": "an ordered model of a disordered alloy, made by putting other elements into a structure from the Materials Project or the Crystallography Open Database and relaxing it with the learned potential PET-OMat"}, "ground_state": {"method": "r²SCAN", "program": "our DFT code", "energy_above_hull_meV_per_atom": 41, "magnetic_order": "none"}, "run_times": {"this_property": ["Our DFT code, r²SCAN DFPT permittivity and Born charges with their ground state (18 atoms, 50 k-points, 50-point k-mesh for the density and further k-points of its own for the field's response): 9 s on 16 vCPUs (AMD EPYC).", "pydefect, image-charge correction: 2 s on 4 vCPUs (AMD EPYC).", "Its runs, timed or not, include those on its reference."]}}